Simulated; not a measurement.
{"formula": "Y4PNS2", "space_group": "P2/m", "property": "band gap", "method": {"name": "HSE06, without phonons or spin–orbit coupling", "program": "dft", "known_error": "In our tests HSE06 closed several narrow gaps, of up to 0.3 eV, and an optical one of 0.75 eV. A zero can also be false where the real crystal has a lower symmetry."}, "notes": ["The calculation keeps the crystal's symmetry, so it could miss a gap that needs orbitals or charges to order, or atoms to pair."], "structure": {"cell": {"a": 6.621, "b": 3.8, "c": 6.721, "beta": 109.02}, "sites": [["Y", "2m", 0.278, 0, 0.7823], ["Y", "2n", 0.2639, 0.5, 0.2275], ["P", "1a", 0, 0, 0], ["N", "1e", 0.5, 0.5, 0], ["S", "1f", 0, 0.5, 0.5], ["S", "1g", 0.5, 0, 0.5]], "relaxed_in": "r²SCAN", "starting_structure": "a calculated one from the Alexandria database"}, "values": {"band_gap_eV": 0.0}, "ground_state": {"method": "r²SCAN", "program": "dft", "energy_above_hull_meV_per_atom": 80, "band_gap_eV": 0.0, "magnetic_order": "none"}, "run_times": {"this_property": ["HSE06 single point with band energies (8 atoms, 96 k-points, bands at 5 k-points): 17 s on 16 vCPUs (AMD EPYC)."]}}